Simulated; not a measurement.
{"formula": "AcGaF6", "space_group": "R-3m", "property": "refractive index and optical absorption", "method": {"name": "r²SCAN by independent particles, moved to HSE06's gap, without excitons, local fields, phonons or spin–orbit coupling", "program": "dft", "known_error": "In our tests on 54 crystals with direct gaps over 1.2 eV, it missed the refractive index measured below the gap by 3% on average, while Abbe numbers were about a quarter too high, and absorption near the edge was often only half the measured."}, "notes": ["The onsets rest on HSE06's gap, which is too narrow in such halides, and leave out excitons, which lower a real edge and so take back part of that error. In our tests on five, that gap lay from 1.5 eV under the measured edge of absorption to 0.3 above it.", "The remaining notes are on the crystal's structure and ground state.", "The gap of a halide in r²SCAN is typically 25 to 35% too narrow, by our tests."], "structure": {"cell": {"a": 7.144, "c": 6.942}, "sites": [["Ga", "3a", 0, 0, 0], ["Ac", "3b", 0, 0, 0.5], ["F", "18h", 0.1192, 0.8808, 0.1689]], "relaxed_in": "r²SCAN", "starting_structure": "a calculated one from the Open Quantum Materials Database"}, "values": {"refractive_index_at_long_wavelengths": 1.55, "electronic_permittivity": 2.41, "refractive_index_at_589_nm": 1.56, "refractive_index_at_589_nm_by_polarisation": {"across c": 1.55, "along c": 1.58}, "birefringence_at_long_wavelengths": 0.022, "birefringence_at_589_nm": 0.022, "abbe_number": 100, "onset_of_direct_absorption_at_1_per_μm_eV": 9.16, "onset_above_band_gap_eV": 0.55, "onset_of_direct_absorption_at_10_per_μm_eV": 9.78, "direct_absorption_at_589_nm_per_μm": 0, "efficiency_of_an_ideal_solar_cell_0.5_μm_thick_by_direct_absorption_percent": 0.0}, "ground_state": {"method": "r²SCAN", "program": "dft", "energy_above_hull_meV_per_atom": 1, "magnetic_order": "none"}, "notes_on_the_results": {"notes": ["Every transition is moved up by 1.43 eV, which makes the least direct gap 8.61 eV, as in HSE06. That is also its band gap.", "The transition across r²SCAN's least direct gap, at Γ, is forbidden or nearly so: its Kane energy 2|p|²/m is under 0.01 eV. The first transition at that point whose mean Kane energy is 1 eV or more lies 0.54 eV higher.", "Direct absorption that is under 1 per μm, but can still matter in a thick piece, begins at the least direct gap of 8.61 eV.", "Some polarisation reaches 1 per μm at 9.15 eV, and at 9.56 eV all of them do, a spread of 0.42 eV. By axis, it is first reached at 9.15 eV across c and 9.56 eV along c.", "Up to 16 eV, the mean ε₂, smoothed by 0.1 eV, has peaks of 1.8 at 11.2 eV and 4.3 at 12.6 eV."]}, "run_times": {"this_property": ["HSE06 single point with band energies (8 atoms, 54 k-points, bands at 1 k-point): 13 s on 16 vCPUs (Intel Xeon).", "r²SCAN single point with independent-particle optics, 2 runs (8 atoms, 160 k-points): 17 s (1 k-point for the optics, 30 empty bands) and 4.4 min (39 empty bands, k·p interpolation between the k-points) on 4 vCPUs (Intel Xeon).", "Together these used 22 vCPU-minutes."]}}